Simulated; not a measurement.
{"formula": "LaMgAg2", "space_group": "Fm-3m", "property": "relaxed structure and formation energy", "method": {"name": "r²SCAN", "program": "dft", "known_error": "On alloys and other crystals with few anions or none in our tests, it missed measured formation enthalpies by 0.05 eV per atom and volumes by 1.5% on average. Its competing phases and elements may have used any of our builds. Put on one zero, their energies agreed within 0.13 meV per atom in nine of ten, but about one magnetic run in fifty ended in another state."}, "notes": ["A learned potential took the relaxation's first steps, and DFT finished it. No distortion of lower symmetry was looked for, except any that an order of spins or orbitals brings, so the crystal may be unstable against one.", "The hull is built from a list of measured and predicted phases of these elements, in the same method. Most of those were relaxed by a learned potential and then loosely by DFT, which in a few left the potential's cell as it was.", "In our tests the cohesive energies of 22 transition metals missed by 0.4 eV per atom on average, and a compound carries its elements' errors in proportion.", "The states at the Fermi level are averaged over about 0.1 eV.", "The formation energy is relative to double hcp La, hcp Mg and fcc Ag.", "The relaxed crystal is itself among the listed phases, one from the Materials Project."], "structure": {"cell": {"a": 7.233}, "sites": [["La", "4a", 0, 0, 0], ["Mg", "4b", 0.5, 0.5, 0.5], ["Ag", "8c", 0.25, 0.25, 0.25]], "relaxed_in": "r²SCAN", "before_relaxation": {"source": "a calculated one from the Materials Project", "space_group": "Fm-3m", "cell": {"a": 7.225}, "sites": [["La", "4a", 0, 0, 0], ["Mg", "4b", 0.5, 0.5, 0.5], ["Ag", "8c", 0.25, 0.25, 0.25]]}}, "values": {"formation_energy_eV_per_atom": -0.254, "energy_above_hull_meV_per_atom": 24, "cohesive_energy_eV_per_atom": 3.1, "band_gap_eV": 0.0, "states_at_fermi_level_per_eV_per_atom": 1.1, "unenhanced_sommerfeld_coefficient_mJ_per_K2_per_mol_of_atoms": 2.58, "density_g_per_cm3": 6.65, "volume_Å3_per_atom": 23.65, "magnetic_order": "none", "dimensions_of_bonding": 3, "is_polar": false, "nearest_neighbours_Å": {"La–Ag": 3.13, "Mg–Ag": 3.13}, "neighbours": {"La": "8 Ag at 3.13 Å and 6 Mg at 3.62 Å", "Mg": "8 Ag at 3.13 Å and 6 La at 3.62 Å", "Ag": "4 La at 3.13 Å, 4 Mg at 3.13 Å and 6 Ag at 3.62 Å"}, "lowest_mixture_of_other_formulas": [{"formula": "La4Mg3Ag10", "space_group": "Cmce", "share_of_atoms": 0.472, "formation_energy_eV_per_atom": -0.288, "structure_is_from": "the Materials Project"}, {"formula": "LaMgAg", "space_group": "P-62m", "share_of_atoms": 0.333, "formation_energy_eV_per_atom": -0.268, "structure_is_from": "the Materials Project"}, {"formula": "LaMg2Ag4", "space_group": "I4/mmm", "share_of_atoms": 0.194, "formation_energy_eV_per_atom": -0.273, "structure_is_from": "OQMD"}], "energy_above_that_mixture_meV_per_atom": 24}, "notes_on_the_results": {"notes": ["Another structure of this formula, one built by analogy with a form of LaMgCu₂, in space group P6_3/mmc, lies 24 meV per atom below the crystal. That structure has a formation energy of −0.278 eV per atom and 24.1 Å³ per atom, and is listed with 8 atoms in its primitive cell. On its own mesh of k-points, that structure's gap is zero in r²SCAN.", "No lower state came from starting with parallel or opposed spins."]}, "run_times": {"relaxation_and_ground_state": ["The learned potential PET-MAD, first guess at the structure, which DFT may not use (4 atoms): 9 s on 4 vCPUs (AMD EPYC).", "r²SCAN single point, 9 runs: from 4 s (4 atoms, 5×5×5 k-mesh, spin-polarised) to 16 s (8 atoms, 216 k-points, spin-polarised, light settings) on 4 vCPUs (AMD EPYC), summing to 65 s.", "r²SCAN relaxation, 2 runs (4 atoms): 7 s (432 k-points, 4 steps) and 10 s (13×13×13 k-mesh, 2 steps) on 4 vCPUs (AMD EPYC).", "r²SCAN single point with band energies (4 atoms, 8×8×8 k-mesh, bands at 96 k-points): 8 s on 4 vCPUs (AMD EPYC).", "Together these used 6.6 vCPU-minutes."]}}